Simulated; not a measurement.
{"formula": "CuSc5S8", "space_group": "F-43m", "property": "refractive index and optical absorption", "method": {"name": "r²SCAN by independent particles, moved to HSE06's gap, without excitons, local fields, phonons or spin–orbit coupling", "program": "dft", "known_error": "In our tests on 54 crystals with direct gaps over 1.2 eV, it missed the refractive index measured below the gap by 3% on average, while Abbe numbers were about a quarter too high, and absorption near the edge was often only half the measured."}, "notes": ["The onsets share the error of HSE06's gap. In our tests on 80 compounds of Cu or Ag, HSE06 missed the measured gap by 0.35 eV on average, and was usually too narrow.", "The remaining notes are on the crystal's structure and ground state.", "r²SCAN puts Cu's and Ag's filled d levels too high, so such a compound's gap is typically 0.6 to 1.1 eV too narrow, and can close."], "caution": "Some of these results are doubtful; see the notes after them.", "structure": {"cell": {"a": 10.577}, "sites": [["Cu", "4a", 0, 0, 0], ["Sc", "4c", 0.25, 0.25, 0.25], ["Sc", "16e", 0.6304, 0.6304, 0.6304], ["S", "16e", 0.3832, 0.3832, 0.3832], ["S", "16e", 0.8715, 0.8715, 0.8715]], "relaxed_in": "r²SCAN", "starting_structure": "a calculated one from the Alexandria database"}, "values": {"refractive_index_at_long_wavelengths": 2.58, "electronic_permittivity": 6.67, "refractive_index_at_589_nm": 2.9, "abbe_number": null, "onset_of_direct_absorption_at_1_per_μm_eV": 2.17, "onset_above_band_gap_eV": 0.07, "onset_of_direct_absorption_at_10_per_μm_eV": 3.13, "direct_absorption_at_589_nm_per_μm": 0.058, "efficiency_of_an_ideal_solar_cell_0.5_μm_thick_by_direct_absorption_percent": 18.2}, "ground_state": {"method": "r²SCAN", "program": "dft", "energy_above_hull_meV_per_atom": 40, "magnetic_order": "none"}, "notes_on_the_results": {"notes": ["Every transition is moved up by 0.87 eV, which makes the least direct gap 2.10 eV, as in HSE06. That is also its band gap.", "The transition across r²SCAN's least direct gap, at Γ, is forbidden or nearly so: its Kane energy 2|p|²/m is under 0.01 eV. The first transition at that point whose mean Kane energy is 1 eV or more lies 1.20 eV higher.", "Up to 9 eV, the mean ε₂, smoothed, has 5 peaks, of which the lowest in energy and the most prominent are 8.0 at 3.3 eV, 6.9 at 4.7 eV, 10 at 5.7 eV and 8.8 at 6.9 eV.", "Light of 589 nm lies above the direct gap, so the index there is the real part of a complex one, which we haven't tested and which can change fast with the wavelength. The index rises by 0.2522 from 656 to 486 nm, for an Abbe number of 7.6, which doesn't count, since the crystal absorbs at or near those wavelengths.", "Sunlight (AM1.5G) offers 12.5 mA/cm² above the band gap of 2.10 eV, of which a film 500 nm thick on a mirror, with no reflection at its front, absorbs 11.0. With only the radiative loss of a perfect absorber with that gap, a film's efficiency would be 18.2%."]}, "run_times": {"this_property": ["HSE06 single point (14 atoms, 4×4×4 k-mesh): 18 s on 16 vCPUs (AMD EPYC).", "r²SCAN single point with independent-particle optics, 2 runs (14 atoms, 4×4×4 k-mesh): 17 s (1 k-point for the optics, 46 empty bands) and 2.6 min (82 empty bands) on 4 vCPUs (AMD EPYC).", "Together these used 17 vCPU-minutes."]}}